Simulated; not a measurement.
{"material": "amorphous Ge₃₃As₉Te₅₈", "nominal_atomic_percent": {"As": 9.0, "Ge": 33.0, "Te": 58.0}, "how_its_cells_were_made": "A learned potential (a NEP) cooled 6 melts of about 99 atoms (starting temperature 1200 K) at 0.7 K/ps, under 0.3 GPa, and another, PET-MAD, annealed them. VASP, in r²SCAN+rVV10 without spin, then relaxed each glass's atoms and volume at 0 K. The melts were cooled under a load, which was chosen to bring six trial glasses near their measured densities. So fast a quench leaves more disorder than a real glass has, and the composition may really crystallise or unmix.", "cell": "Number 1 of 6. One cell's values scatter about the glass's.", "atoms_in_the_cell": {"As": 8, "Ge": 32, "Te": 56}, "structure": {"method": "A learned potential's quench, last relaxed in r²SCAN+rVV10 by our DFT code.", "cubic_cell_side_angstrom": 14.456, "positions_angstrom": {"As": [[10.43, 10.07, 14.42], [9.58, 12.13, 0.96], [5.05, 9.06, 1.01], [12.69, 10.02, 1.13], [3.39, 9.63, 13.73], [10.19, 3.93, 3.91], [10.07, 0.26, 2.69], [12.16, 11.88, 2.76]], "Ge": [[6.64, 0.66, 4.23], [7.81, 6.44, 10.22], [9.27, 0.28, 11.54], [9.64, 5.99, 6.97], [2.76, 0.39, 4.24], [3.48, 2.85, 6.72], [9.85, 12.37, 10.74], [8.04, 4.85, 13.7], [11.1, 4.01, 11.7], [2.9, 13.13, 8.95], [11.94, 1.35, 1.41], [0.0, 7.2, 3.44], [5.94, 12.77, 9.7], [1.87, 7.85, 14.44], [4.66, 2.15, 1.39], [11.63, 8.39, 5.25], [4.72, 6.6, 1.57], [0.36, 3.13, 9.7], [8.94, 10.6, 7.3], [7.54, 11.23, 2.32], [2.46, 9.46, 10.06], [3.96, 0.12, 12.54], [5.66, 5.82, 7.08], [14.44, 12.95, 2.75], [1.12, 6.13, 8.18], [14.13, 12.05, 10.57], [3.43, 5.61, 3.6], [11.02, 0.41, 7.8], [10.52, 1.59, 4.71], [14.41, 5.7, 11.73], [0.58, 10.68, 7.02], [1.88, 14.41, 13.9]], "Te": [[0.96, 3.58, 6.98], [3.59, 6.96, 5.88], [11.53, 1.28, 10.19], [10.56, 8.37, 7.89], [4.54, 3.33, 4.32], [2.24, 4.98, 10.68], [4.55, 8.48, 11.66], [5.0, 3.82, 8.6], [7.9, 13.27, 13.7], [14.09, 1.11, 2.95], [2.22, 11.76, 11.4], [14.27, 9.29, 9.38], [7.88, 10.75, 9.92], [11.68, 11.03, 12.22], [6.05, 11.87, 6.13], [6.38, 8.24, 4.4], [6.29, 7.84, 8.6], [12.23, 13.98, 13.87], [12.75, 0.74, 5.77], [8.1, 1.92, 2.26], [12.18, 11.1, 5.23], [1.57, 12.43, 4.73], [7.26, 0.64, 9.87], [14.35, 0.23, 12.15], [3.16, 5.61, 14.18], [8.85, 9.09, 3.3], [9.42, 2.6, 13.41], [10.23, 6.27, 13.33], [11.03, 12.19, 8.35], [8.2, 12.83, 4.45], [1.71, 8.85, 2.44], [6.31, 5.02, 11.79], [11.75, 4.02, 1.78], [11.74, 4.99, 5.79], [13.13, 5.44, 9.4], [7.62, 5.3, 5.34], [12.15, 7.69, 2.23], [13.42, 3.81, 13.19], [5.71, 1.79, 13.39], [8.83, 1.36, 6.73], [5.37, 12.31, 12.34], [14.18, 8.03, 12.96], [2.06, 2.24, 0.6], [7.0, 5.26, 1.62], [3.31, 10.18, 7.67], [4.08, 0.3, 6.65], [9.39, 8.16, 11.46], [0.94, 4.81, 3.12], [14.28, 7.82, 5.98], [4.75, 14.1, 2.47], [9.07, 4.53, 9.05], [4.91, 10.57, 3.99], [2.95, 1.07, 10.33], [6.91, 8.69, 13.68], [0.27, 13.28, 8.25], [1.48, 12.2, 0.72]]}}, "density": {"method": "The volume that VASP's r²SCAN+rVV10 gave after the learned potential's quench.", "known_error": "It was about 4% under the measured density in 32 chalcogenide glasses and films.", "g_per_cm3": 5.53}, "thermal_conductivity": {"method": "Calculated by the harmonic theory of Allen and Feldman, in r²SCAN+rVV10 without spin, by our plane-wave PAW DFT code. That relaxed the cell's atoms again at its volume, to 0.003 eV/Å, and found its force constants by perturbation theory, at 300 eV and Γ. They were interpolated to 4×4×4 wavevectors. The long-ranged forces of the Born charges are left out in this cell, where the filled and empty levels at that k-point, which may be a defect's, lie within 0.5 eV, and the levels there are smeared by 0.05 eV. A mode's diffusivity sums its couplings to the others by the heat flux, and we gave that sum's delta function a Gaussian's standard deviation of 0.31 meV, which is four spacings of the lower half of the modes. The modes have Bose–Einstein statistics, and the structure is frozen at every temperature. Anharmonicity, the long free paths of sound waves, any electrons' heat and a film's interfaces are left out.", "known_error": "It usually reads low, and it failed its check on changes. For about 35 chalcogenide glasses and films at room temperature, it gave a median of about 0.75 of the measured value, and 0.6 to 1.15 for eight in ten. Most bulk selenides read about 0.7, as did Ge₂Sb₂Te₅, the best-measured film, while one laboratory's films and two Te-rich glasses mostly read high. It followed the changes among bulk Ge–Ga–Se glasses, but among like tellurides it did worse than assuming none. Other temperatures are unchecked, and many such glasses soften or crystallise below 600 K.", "at_300_k_w_per_m_k": 0.151, "along_x_y_and_z_at_300_k_w_per_m_k": [0.138, 0.14, 0.174], "by_temperature_w_per_m_k": {"100 K": 0.142, "150 K": 0.147, "200 K": 0.149, "250 K": 0.15, "300 K": 0.151, "400 K": 0.151, "500 K": 0.152, "600 K": 0.152}}, "run_times": ["r²SCAN+rVV10 relaxation, perturbation theory and Allen–Feldman sums in our DFT code (96 atoms): 1,112 s on 16 vCPUs (AMD EPYC)."]}